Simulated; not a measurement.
{"property": "adsorption energy beyond DFT", "adsorbate": "SiCl4", "adsorbate_name": "silicon tetrachloride", "adsorbate_formula": "Cl4Si", "surface": "TiN(111), with a full layer of NH in the places of the next N", "series": ["Adsorption of the chlorosilanes on TiN(111), with a full layer of NH in the places of the next N, changing the number of Cl", "Adsorption of the methylchlorosilanes on TiN(111), with a full layer of NH in the places of the next N, changing the number of Cl", "Adsorption of the compounds SiX4 on TiN(111), with a full layer of NH in the places of the next N, changing the ligands", "Adsorption of the compounds MCl4 on TiN(111), with a full layer of NH in the places of the next N, changing the central atom M", "Adsorption of SiCl4 on NHx-ended nitrides, changing the nitride", "Adsorption of SiCl4 on TiN(111), changing how the surface is ended"], "definition": "The energy of the slab with one adsorbate, less those of the relaxed clean slab and the free adsorbate, so that a negative one means binding. It has no zero-point, thermal or spin–orbit term.", "slab": "The slab was cut from the bulk crystal, with 7 atomic layers, of which 4 are Ti. The lowest 3 are held at the bulk's places. A held layer of O covers its back. Its cell has 48 Ti, 48 N, 12 H and 12 O, and one adsorbate on one side, which is 1.08 per nm².", "structures": "A value beyond DFT is from single points on r²SCAN+rVV10's lattice and structures, and not at its own minimum. The structure with the adsorbate is the lowest found in which it stays whole, from poses that learned potentials proposed. No atom of it is within bonding distance of the surface, and it has no ordinary hydrogen bond.", "methods": {"RPA": "Exact exchange and the RPA's correlation on PBEsol's orbitals, with PAW, cutoffs of 570 eV for the orbitals and 200 eV for the response, and the DFT code's own corrections for that cutoff and for the mesh. It takes the whole slab, without spin, in a cell 28 Å high, with a shifted 2×2 mesh, and the free adsorbate in a box. The slab has Fermi–Dirac smearing of 0.1 eV.", "the functionals": "Plane-wave PAW DFT, with a dipole correction and Gaussian smearing of 0.2 eV, extrapolated to none. r²SCAN+rVV10 relaxed the slabs at a cutoff of 570 eV with a shifted 2×2 mesh, and their energies are single points with a shifted 3×3 mesh. rev-vdW-DF2 and vdW-DF2 each relaxed the lowest structure and its references again, with no search of its own (so a looser form may be lower in it) and with the slab scaled to its own lattice, at 510 eV (570 for vdW-DF2). The free adsorbate is in a box, at Γ with 0.01 eV of smearing. The DFT code's cutoffs are the middle of a smooth edge, and its single points have its search for lower electronic states. The slab's runs have no spin."}, "known_errors": {"beyond DFT": "This sort of face and adsorbate is unchecked against measurements. In tests of convergence alone, a finer mesh or a higher response cutoff moved the RPA by 0.01 eV (1%) on average.", "the functionals": "This sort of face wasn't checked against measurements. On others r²SCAN+rVV10 mostly bound small adsorbates too strongly, with mean errors of 23% for atoms, radicals and CO on bare metals, 31% for other molecules there and 41% on bare conducting compounds. Against the RPA on its own structures, on Cu, Ru, Mo and TiN, r²SCAN+rVV10 bound molecules more strongly by 0.42 eV on average (44%, in 38 cases), and atoms and radicals by 0.45 eV (12%, in 17). rev-vdW-DF2 did so by 21% and 13%. In 70 random cases, two searches that were at least as thorough as this one differed by over 0.05 eV in five (by up to 1.2 eV, or about 50%), and in a sixth only one of them found a minimum with the molecule whole. So a lower structure is missed in a few per cent or more. In 25 cases, 1.3 to 2 times the area moved the energy by 0.02 eV on average (1%), and 0.19 at most. On ten metallic faces two more held layers moved CO's and O's energies by 0.06 eV on average (2%), and by 0.13 at most."}, "notes": ["The full, ordered layer is an idealised ending."], "adsorption_energy_eV": {"RPA": -0.32, "r²SCAN+rVV10": -0.4, "rev-vdW-DF2": -0.35, "vdW-DF2": -0.4}, "agreement": "All the methods agree on the sign.", "structure": {"about": "In Å, from the slab's nearest atom, with z along the outward normal.", "cell_ang": [[10.347, 0.0, 0.0], [-5.174, 8.961, 0.0], [0.0, 0.0, 31.0]], "adsorbate": ["Si 3.46 0.01 3.00", "Cl 4.41 -1.64 2.32", "Cl 4.42 1.66 2.32", "Cl 1.56 0.02 2.32", "Cl 3.46 0.01 5.02"], "nearest_atoms_of_the_slab": ["H 0.00 0.00 0.00", "H 5.21 3.01 0.00", "H 5.21 -3.01 0.00", "H 2.59 -1.52 0.00", "H 2.59 1.53 0.00", "H 5.23 0.00 0.00", "N 0.03 0.01 -1.01", "N 5.20 3.00 -1.01", "N 5.20 -2.98 -1.01", "N 2.61 -1.48 -1.01", "N 2.61 1.50 -1.01", "N 5.20 0.01 -1.01"]}, "run_times": ["the RPA on PBEsol's orbitals, in the DFT code, 2 runs (120 to 125 atoms): 220 to 229 s each on one H200.", "the RPA on PBEsol's orbitals, for the free adsorbate, in the DFT code (5 atoms): 21 s on one H100."]}